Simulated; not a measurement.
{"material": "C2/m Ni₃Sn₄(001) on P2₁/m HfTe₃(001)", "family": "joints between two conductors", "design": {"substrate": "HfTe3", "film": "Ni3Sn4", "fit": 1}, "method": "One abrupt interface between two stoichiometric slabs in vacuum, at 0 K, with the film strained to the substrate. Indices are on the axes of each space group's standard setting. Each crystal was relaxed beforehand in r²SCAN+rVV10 in VASP. The learned potential PET-MAD ranked its faces and endings, and with D3 chose the arrangement, and but for magnetic metals and some other magnets set the film's thinning and inner displacements and each slab's far face, which DFT holds as they are. r²SCAN+rVV10 in our DFT code (PAW, 480 eV, dipole correction) relaxed up to 6 Å on each side of the interface, and the same atoms of each slab alone, for up to three pairs of endings. The values are those of the pair with the highest work of separation less the cost of its two cuts, which is the potential's less what the bare slabs gain in DFT.", "check_against_measurements": {"summary": "The works were compared with published values for 30 pairs. The 6 pairs of solid elements, whose values rest on estimated surface energies, were 0.27 J/m² off (root mean square), but the 24 of a metal on a carbide, nitride or boride, mostly measured as liquid drops and then raised by 28% (the median by which the solid metals' calculated surface energies exceed their liquids' measured surface tensions), were 1.3 J/m² too high on average, and their differences hardly beat predicting none (1.15 against 1.26 J/m²). The work functions of 41 faces, nearly all of elements, were 0.31 eV off, and 0.11 eV too low on average. Works between other compounds, and the distance, are unchecked. About a fifth of the library was added after this comparison: most of its magnets, ordered alloys and semimetals, every crystal of over 24 atoms, and those with Pr, Nd or a noble gas.", "properties": {"work of separation": {"bar": "missed, with an error in a change of 1.18 J/m², against a bar of 0.45 and 1.44 for predicting no change", "least_change_taken_as_resolved": "1.45 J/m²"}, "contact potential": {"bar": "missed, with an error in a change of 0.41 eV, against a bar of 0.30 and 0.82 for predicting no change", "least_change_taken_as_resolved": "0.45 eV"}}}, "warnings": ["Nothing tests how far the two crystals would react in time, or whether this interface could be grown. Other faces, endings or oxygen contents can give very different values."], "substrate": {"formula": "HfTe3", "space_group": "P2_1/m", "lattice_lengths_A": [5.902, 3.93, 10.174], "face": "(001)", "cells_in_the_ending": 1, "outer_planes_before_relaxing": "Te₂, Hf at 1.7 Å, Te at 2.8 Å", "on_the_relaxed_bare_face": "each element's outermost atom lies at a depth of 0.0 Å for Te and 1.7 Å for Hf", "bare_work_function_eV": 4.92}, "film": {"formula": "Ni3Sn4", "space_group": "C2/m", "lattice_lengths_A": [12.135, 4.041, 5.201], "face": "(001)", "cells_in_the_ending": 1, "outer_planes_before_relaxing": "NiSn, Sn at 0.7 Å, Ni at 1.7 Å, Sn at 2.6 Å", "on_the_relaxed_bare_face": "each element's outermost atom lies at a depth of 0.0 Å for Sn and 0.2 Å for Ni", "note": "The lattice lengths are the unstrained crystal's, and the bare levels the strained film's.", "bare_work_function_eV": 4.46}, "fit": "2 cells of Ni₃Sn₄(001) on 2 of HfTe₃(001), with [010] along [010], in 46.4 Å² and 74 atoms; the film is strained by −2.7% and −2.7% in the plane and +2.9% along its normal", "values": {"work_of_separation_J_per_m2": 0.98, "shortest_distance_across_A": 2.53, "contact_potential_eV": -0.47}, "standard_errors": {}, "definitions": {"work_of_separation_J_per_m2": "The energy to part the interface into two relaxed slabs, with the film still strained.", "shortest_distance_across_A": "The shortest distance between an atom of the substrate and one of the film.", "contact_potential_eV": "The film's work function less the substrate's, on the bare faces that join."}, "search": ["the learned potential PET-MAD, with D3's dispersion, relaxed 32 placings, and has a work of separation of 1.09 J/m² for this one", "HfTe₃ ends, before relaxing and in one cell of its face, in Te₂, Hf at 1.7 Å, Te at 2.8 Å", "Ni₃Sn₄ ends, before relaxing and in one cell of its face, in NiSn, Sn at 0.7 Å, Ni at 1.7 Å, Sn at 2.6 Å"], "other_endings": [], "bonding": "shortest distance across 2.53 Å (Ni–Te, the film's atom first); contacts within 1.17 times their covalent radii and 0.7 Å of both atoms' shortest: Ni–Te 4.3 per nm² at 2.53 Å, Sn–Te 4.3 per nm² at 3.03 Å", "structure": {"cell_A": [[3.93, 0.0, 0.0], [0.0, 11.803, 0.0], [0.0, 0.0, 46.08]], "symbols": "Te Te Hf Te Te Hf Te Te Te Te Hf Te Te Hf Te Te Te Te Hf Te Te Hf Te Te Te Te Hf Te Te Hf Te Te Ni Sn Sn Ni Sn Sn Ni Ni Sn Sn Ni Sn Sn Ni Ni Sn Sn Ni Sn Sn Ni Ni Sn Sn Ni Sn Sn Ni Ni Sn Sn Ni Sn Sn Ni Ni Sn Sn Ni Sn Sn Ni", "substrate_atoms": 32, "positions_from_the_learned_potential_A": [[0.99, 0.89, 6.6], [0.98, 3.73, 6.63], [2.95, 2.3, 8.28], [2.95, 5.26, 9.44], [0.98, 2.3, 10.47], [0.98, 5.26, 11.62], [2.95, 3.84, 13.26], [2.95, 0.75, 13.32], [0.98, 2.32, 16.66], [0.98, 5.14, 16.71], [2.95, 3.72, 18.36], [2.9, 0.76, 19.51], [1.04, 3.71, 20.56], [0.92, 0.75, 21.64], [3.36, 5.19, 23.49], [3.05, 2.24, 23.32], [0.99, 6.8, 6.6], [0.98, 9.63, 6.63], [2.95, 8.21, 8.28], [2.95, 11.16, 9.44], [0.98, 8.2, 10.47], [0.98, 11.16, 11.62], [2.95, 9.74, 13.26], [2.95, 6.65, 13.32], [0.98, 8.23, 16.66], [0.98, 11.04, 16.71], [2.95, 9.62, 18.36], [3.0, 6.67, 19.52], [0.93, 9.61, 20.56], [1.05, 6.66, 21.65], [2.54, 11.1, 23.49], [2.85, 8.15, 23.33], [3.93, 6.9, 39.33], [1.96, 5.28, 39.48], [3.93, 2.58, 38.96], [3.93, 4.82, 37.85], [3.93, 7.13, 36.85], [1.96, 4.43, 36.29], [3.93, 2.75, 36.13], [1.96, 2.42, 34.46], [1.96, 6.61, 34.34], [3.93, 3.9, 33.69], [3.93, 6.16, 32.72], [1.96, 2.53, 31.76], [1.96, 5.73, 31.1], [3.93, 4.01, 30.99], [1.96, 3.69, 29.32], [0.0, 2.01, 29.18], [3.91, 5.19, 28.56], [3.91, 7.5, 27.57], [1.9, 3.85, 26.58], [1.94, 7.07, 26.02], [3.87, 5.39, 25.98], [1.96, 1.0, 39.33], [3.93, 11.18, 39.48], [1.96, 8.48, 38.96], [1.96, 10.72, 37.85], [1.96, 1.23, 36.85], [3.93, 10.33, 36.29], [1.96, 8.65, 36.13], [3.93, 8.32, 34.46], [3.93, 0.7, 34.34], [1.96, 9.8, 33.69], [1.96, 0.26, 32.72], [3.93, 8.43, 31.76], [3.93, 11.63, 31.1], [1.96, 9.91, 30.99], [0.01, 9.6, 29.32], [1.96, 7.91, 29.18], [1.98, 11.09, 28.56], [1.98, 1.59, 27.57], [0.06, 9.75, 26.58], [0.02, 1.17, 26.02], [2.02, 11.29, 25.97]], "relaxed_positions_A": [[0.99, 0.89, 6.6], [0.98, 3.73, 6.63], [2.95, 2.3, 8.28], [2.95, 5.26, 9.44], [0.98, 2.3, 10.47], [0.98, 5.26, 11.62], [2.95, 3.84, 13.26], [2.95, 0.75, 13.32], [0.98, 2.32, 16.66], [0.98, 5.14, 16.71], [2.95, 3.72, 18.36], [2.88, 0.77, 19.52], [1.03, 3.73, 20.53], [0.91, 0.76, 21.65], [3.43, 5.2, 23.49], [3.04, 2.25, 23.31], [0.99, 6.8, 6.6], [0.98, 9.63, 6.63], [2.95, 8.21, 8.28], [2.95, 11.16, 9.44], [0.98, 8.2, 10.47], [0.98, 11.16, 11.62], [2.95, 9.74, 13.26], [2.95, 6.65, 13.32], [0.98, 8.23, 16.66], [0.98, 11.04, 16.71], [2.95, 9.62, 18.36], [3.01, 6.68, 19.52], [0.93, 9.63, 20.53], [1.06, 6.66, 21.65], [2.46, 11.1, 23.49], [2.85, 8.16, 23.31], [3.92, 6.88, 39.33], [1.96, 5.26, 39.49], [3.93, 2.56, 38.97], [3.93, 4.79, 37.86], [3.93, 7.11, 36.85], [1.96, 4.4, 36.29], [3.93, 2.73, 36.13], [1.96, 2.39, 34.46], [1.96, 6.58, 34.34], [3.93, 3.88, 33.69], [3.93, 6.14, 32.73], [1.96, 2.5, 31.76], [1.96, 5.7, 31.11], [3.93, 3.99, 30.99], [1.95, 3.63, 29.31], [0.0, 1.97, 29.17], [3.91, 5.14, 28.55], [3.91, 7.45, 27.57], [1.91, 3.83, 26.57], [1.95, 7.05, 25.99], [3.88, 5.39, 25.97], [1.96, 0.98, 39.33], [3.93, 11.16, 39.49], [1.96, 8.46, 38.97], [1.96, 10.69, 37.86], [1.96, 1.21, 36.85], [3.93, 10.31, 36.29], [1.96, 8.63, 36.13], [3.93, 8.29, 34.46], [3.93, 0.68, 34.34], [1.96, 9.78, 33.69], [1.96, 0.24, 32.73], [3.93, 8.4, 31.76], [3.93, 11.6, 31.11], [1.96, 9.89, 30.99], [0.01, 9.53, 29.31], [1.96, 7.87, 29.17], [1.98, 11.04, 28.55], [1.98, 1.55, 27.57], [0.06, 9.73, 26.57], [0.01, 1.15, 25.99], [2.01, 11.29, 25.97]], "largest_force_eV_per_A": 0.032}, "run_times": ["structure search with the learned potential PET-MAD and D3 (74 atoms): 166 s on 16 vCPUs (AMD EPYC).", "r²SCAN+rVV10 relaxation of a slab in our DFT code, 3 runs (32 to 74 atoms): 57 to 200 s each on 16 vCPUs (AMD EPYC, Intel Xeon).", "r²SCAN+rVV10 single point of a slab in our DFT code, 3 runs (32 to 74 atoms): 62 to 334 s each on 16 vCPUs (AMD EPYC)."]}